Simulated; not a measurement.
{"formula": "NbFeSb", "space_group": "F-43m", "property": "self-trapping of a carrier as a small polaron", "of": {"carrier": "electron"}, "method": {"name": "r²SCAN supercell at one k-point, searched from several distortions in PBEsol, with the carrier's self-interaction avoided by taking its energy from an orbital of the distorted, neutral cell and its forces from a run with a twentieth of it", "program": "VASP 6.6.1, with our DFT code for the permittivities", "known_error": "In 34 cases in oxides and halides, of which only three were free holes, it agreed with measurement on whether a carrier traps itself."}, "notes": ["A starting distortion around a single atom was calculated for Nb and Fe, and for no other element. The ions of Fe are kept low-spin, and the method hasn't been tested on them.", "The values leave out spin–orbit coupling."], "caution": "The crystal's structure or ground state is in some doubt; see the notes after the results.", "values": {"trapping_energy_eV": 0.0}, "structure": {"cell": {"a": 5.925}, "sites": [["Nb", "4a", 0, 0, 0], ["Fe", "4c", 0.25, 0.25, 0.25], ["Sb", "4b", 0.5, 0.5, 0.5]], "relaxed_in": "r²SCAN", "starting_structure": "a calculated one from the Materials Project"}, "ground_state": {"method": "r²SCAN", "program": "our DFT code", "energy_above_hull_meV_per_atom": 0, "magnetic_order": "none"}, "notes_on_the_results": {"notes": ["The supercell has 48 atoms, and its images lie 10.3 Å apart. In that cell, at one mean-value k-point, away from Γ, VASP relaxed two starting distortions with PBEsol, in which none bound the electron, and then the likeliest of them with r²SCAN. In r²SCAN, at that k-point, the undistorted cell's lowest empty orbital is 76% on Nb and 21% on Fe, counting only what lies within spheres about the atoms, which would miss much of it if it is s-like.", "No self-trapped electron was found. From the likeliest starting structure it spread too far to count as localised in both functionals, even when the forces that it exerts on the atoms were artificially increased. So the trapping energy is given as 0. A large polaron, wider than the cell, isn't ruled out.", "The remaining notes are on the crystal's structure and ground state.", "Without spin–orbit coupling, a narrow gap in r²SCAN of a compound of Sb, Te, Hg or Tl can be too wide as well as too narrow."]}, "run_times": {"this_property": ["Our DFT code, r²SCAN single point (3 atoms, 6×6×6 k-mesh): 4 s on 4 vCPUs (AMD EPYC).", "Our DFT code, r²SCAN DFPT Γ-point phonons, permittivity and Born charges with their ground state (3 atoms, 432 k-points, further k-points of its own for the field's response): 15 s on 4 vCPUs (AMD EPYC)."]}}